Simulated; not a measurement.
{"formula": "CuNiCrO4", "space_group": "Imma", "property": "a calculation that gave no result", "of": {"calculation": "magnetocrystalline anisotropy", "settings": {"functional": "r2SCAN", "self-consistent": false}}, "method": {"name": "magnetocrystalline anisotropy, for the crystal as relaxed in r²SCAN+U (U = 3 eV on Cu, 2.4 eV on Ni and 1 eV on Cr)", "program": "dft"}, "notes": ["The remaining notes are on the crystal's structure and ground state.", "r²SCAN+U can choose the wrong magnetic order, or give one to a crystal that really has none."], "caution": "The crystal's structure or ground state is in some doubt; see the notes after the results.", "structure": {"cell": {"a": 5.893, "b": 5.961, "c": 7.961}, "sites": [["Cu", "4e", 0, 0.25, 0.632], ["Ni", "4a", 0, 0, 0], ["Cr", "4c", 0.25, 0.25, 0.25], ["O", "8h", 0, 0.0339, 0.2574], ["O", "8i", 0.2187, 0.25, 0.0084]], "relaxed_in": "r²SCAN+U (U = 3 eV on Cu, 2.4 eV on Ni and 1 eV on Cr)", "starting_structure": "a calculated one from the Alexandria database"}, "ground_state": {"method": "r²SCAN+U", "program": "dft", "energy_above_hull_meV_per_atom": 46, "magnetic_order": "ferrimagnetic"}, "notes_on_the_results": {"notes": ["The anisotropy is not settled, since the spins' response to spin–orbit coupling comes out unstable. An unstable response may be the method's fault, or the calculated collinear order may be no minimum.", "The remaining notes are on the crystal's structure and ground state.", "The crystal comes out as a metal with its U, which suits insulators: a U favours moments, and an order of charges or orbitals that would open a gap can be missed."]}, "run_times": {"this_calculation": ["r²SCAN single point with force-theorem magnetic anisotropy, stopped by an error, 3 runs (14 atoms, 7×7×7 k-mesh, spin-polarised): 32 s to 2.1 min each on 16 vCPUs, summing to 3.7 min."]}}